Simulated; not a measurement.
{"formula": "RbY(SeO3)2", "space_group": "Pnma", "property": "electric field gradients and quadrupole couplings", "method": {"name": "r²SCAN", "program": "dft", "known_error": "In our tests on 74 crystals, 83 quadrupole couplings of various elements lay typically 10% from the measured ones, and within 25% four times in five, though small ones can be far off."}, "notes": ["The gradients are for atoms at rest. Vzz is the tensor's principal value of largest size. A coupling is the size of eQVzz/h, for the isotope's tabulated quadrupole moment Q (Stone, IAEA, INDC(NDS)-0833, 2021). A site's number counts its element's sites in the structure's order.", "The remaining notes are on the crystal's structure and ground state.", "The gap in r²SCAN is typically 20 to 30% too narrow, by our tests."], "structure": {"cell": {"a": 13.838, "b": 5.78, "c": 8.812}, "sites": [["Rb", "4c", 0.1265, 0.25, 0.009], ["Y", "4c", 0.399, 0.25, 0.1904], ["Se", "4c", 0.2028, 0.25, 0.4824], ["Se", "4c", 0.4379, 0.25, 0.7856], ["O", "4c", 0.3191, 0.25, 0.4172], ["O", "4c", 0.4749, 0.25, 0.9677], ["O", "8d", -0.0001, 0.5216, 0.2122], ["O", "8d", 0.205, 0.0211, 0.6029]], "relaxed_in": "r²SCAN", "starting_structure": "a measured one from the Crystallography Open Database"}, "values": {"sites": {"Rb": {"Vzz_1e21_V_per_m2": 4.19, "asymmetry": 0.12, "Vzz_axis": "at 67° to its shortest bond (to O)", "isotope": "87Rb", "quadrupole_coupling_size_MHz": 13.5, "highest_NQR_line_MHz": 6.77}, "Y": {"Vzz_1e21_V_per_m2": 1.28, "asymmetry": 0.18}, "Se1": {"Vzz_1e21_V_per_m2": -33.8, "asymmetry": 0.03}, "Se2": {"Vzz_1e21_V_per_m2": -35.3, "asymmetry": 0.02}, "O1": {"Vzz_1e21_V_per_m2": 13.4, "asymmetry": 0.07, "isotope": "17O", "quadrupole_coupling_size_MHz": 8.31, "highest_NQR_line_MHz": 2.49}, "O2": {"Vzz_1e21_V_per_m2": 13.5, "asymmetry": 0.03, "isotope": "17O", "quadrupole_coupling_size_MHz": 8.37, "highest_NQR_line_MHz": 2.51}, "O3": {"Vzz_1e21_V_per_m2": 13.6, "asymmetry": 0.08, "isotope": "17O", "quadrupole_coupling_size_MHz": 8.4, "highest_NQR_line_MHz": 2.52}, "O4": {"Vzz_1e21_V_per_m2": 13.7, "asymmetry": 0.07, "isotope": "17O", "quadrupole_coupling_size_MHz": 8.5, "highest_NQR_line_MHz": 2.55}}}, "ground_state": {"method": "r²SCAN", "program": "dft", "energy_above_hull_meV_per_atom": 0, "magnetic_order": "none"}, "notes_on_the_results": {"notes": ["Among the atoms of Rb, Vzz lies along 2 different directions."]}, "run_times": {"this_property": ["r²SCAN single point with electric field gradients (40 atoms, 60 k-points): 21 s on 16 vCPUs (AMD EPYC)."]}}